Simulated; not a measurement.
{"molecule": "NCl", "what": "The cross section and rate for the ionisation of nitrogen monochloride by electrons, with its polarisability, in the gas", "formula": "ClN", "about": "Each species is calculated as one molecule in vacuum, in its lowest form found. Molecules are chosen to fill series, and some have never been made.", "series": ["The ions of MCl, in the gas", "The ions of NX, in the gas", "The ions of NOₙCl, in the gas", "The ions of NHₙCl, in the gas", "The ions of NFₙCl, in the gas", "The ions of NClₙ, in the gas", "The ions of NClBrₙ, in the gas"], "method": {"structure": "The lowest form found of the neutral, a triplet, from starts that the learned potential OrbMol-v2 proposed. It was relaxed in ωB97X-D3(BJ), in PySCF.", "cross_section": "The binary-encounter-Bethe (BEB) model of Kim and Rudd (Phys. Rev. A 50, 3954), a formula with no fitted constant, on the binding and kinetic energies of Hartree–Fock orbitals from PySCF 2.15.1. Those are in def2-TZVP. The level with the largest share (86%) of the orbital that ωB97X-D3(BJ)'s ion lacks is moved to ωB97M-V's vertical ionisation energy, as is any that lies above that, and the others keep Hartree–Fock's energies, which are often too deep. The rates depend strongly on those levels, so they're rougher than the peak. It's the total over all the ions that a collision gives, but leaves out excitation followed by autoionisation. Orbitals of like energies are listed together. Atoms beyond Ne have that basis uncontracted, and SBKJC core potentials, after Huo and Kim (Chem. Phys. Lett. 319, 576). Ionisation from those cores is left out.", "on_G₀W₀'s_levels": "The same sum, on ωB97X-D3(BJ)'s orbitals in that basis, with their binding energies from PySCF's G₀W₀ (density-fitted, by analytic continuation), and with no level moved. Each estimates a band of the photoelectron spectrum, without spin–orbit coupling, though beyond about 20 eV a real band often breaks up into satellites. Levels that DFT puts deeper than 40 eV only keep DFT's energies, and are marked so. A level's make-up is Löwdin's, in the free atoms' orbitals. Each spin has levels of its own, which only roughly stand for the ion's multiplets.", "dipole_and_polarisability": "ωB97M-V without its VV10 term, in PySCF, with all electrons in x2c-TZVPPall and diffuse functions. The polarisability is the electronic part alone, from the dipole in small static fields."}, "checks_against_measurements": ["On 13 measured peak cross sections of main-group molecules (etchants, CO2 and halides of Si, Ga, Ge and Sn), BEB on Hartree–Fock's levels is off by a mean of 1.54 Å² (20.6%), and it misses the limits that were set beforehand (20% in values, 50% in their differences, and 85% of those with the right sign). Its mean signed error is -9.8%, and its largest is 3.71 Å². Its differences between related molecules are 38% off, and 10 of the 11 that are clearly not zero have the right sign. On those 13, BEB on G₀W₀'s levels is off by 22.7%, and misses the limits too. On 7 more (alcohols, oxides of nitrogen and C2H2), which are too few to judge, the two are off by 12.5% and 20.6%, or 16.1% and 19.5% with a rough value for SiMe4.", "The rates, and the cross sections away from the peak, aren't checked.", "On 240 measured photoelectron bands up to 20 eV, of 50 small closed-shell molecules with no metal (matched in order), G₀W₀ is off by a mean of 0.24 eV (1.6%) and at most 1.0 eV, which passes the limit of 3% that was set beforehand. On 58 measured first bands of closed shells, many with heavy atoms, G₀W₀ is off by a mean of 0.15 eV (1.3%) and at most 0.5 eV, which passes the limit of 3% that was set beforehand. Radicals' aren't checked.", "On 16 measured polarisabilities (of hydrides, halides, three metallocenes and OsO4), ωB97M-V is off by a mean of 0.31 Å³ (3.6%), which passes the limit of 6% that was set beforehand, as do its trends. It had no case like this one, so this counts as unchecked."], "doubts": ["Some of these results are doubtful; see the notes after them."], "vertical_ionisation_energy_eV": {"ωB97M-V": 11.09, "PBE0-D3(BJ)": 11.26, "r²SCAN-D4": 11.22, "B2GP-PLYP-D3(BJ)": 11.25, "CCSD(T)": 10.95}, "Hartree–Fock_orbitals_[binding_eV,kinetic_eV,electrons]": [[12.3, 37.4, 2, "moved to the ionisation energy"], [14.0, 23.4, 2], [14.7, 41.5, 1], [16.4, 41.2, 1], [17.8, 40.0, 2], [22.6, 41.6, 1], [27.1, 38.1, 1], [33.3, 24.3, 1], [36.1, 40.0, 1], [426.2, 602.3, 2]], "BEB_cross_section_Å²": {"12 eV": 0.0845, "15 eV": 0.443, "20 eV": 1.39, "30 eV": 2.87, "50 eV": 4.18, "70 eV": 4.52, "100 eV": 4.47, "200 eV": 3.61, "500 eV": 2.14, "1000 eV": 1.3}, "its_peak": {"eV": 79, "Å²": 4.55}, "BEB_rate_coefficient_for_Maxwellian_electrons_m³_per_s": {"kT = 2 eV": {"value": 6.6e-17, "with_the_methods'_highest_and_lowest_ionisation_energies": [6e-17, 7.1e-17]}, "kT = 3 eV": {"value": 6.5e-16, "with_the_methods'_highest_and_lowest_ionisation_energies": [6.1e-16, 6.8e-16]}, "kT = 5 eV": {"value": 4.9e-15, "with_the_methods'_highest_and_lowest_ionisation_energies": [4.7e-15, 5e-15]}, "kT = 10 eV": {"value": 2.8e-14, "with_the_methods'_highest_and_lowest_ionisation_energies": [2.8e-14, 2.9e-14]}}, "on_G₀W₀'s_levels": {"G₀W₀_levels_[binding_eV,kinetic_eV,electrons,make-up]": [[11.2, 44.2, 2, "54% N 2p, 45% Cl 3p"], [14.0, 24.7, 2, "83% Cl 3p"], [14.2, 43.4, 1, "44% N 2p, 28% Cl 3p"], [15.6, 43.3, 1, "46% N 2p, 32% Cl 3p"], [15.7, 32.3, 2, "55% Cl 3p, 44% N 2p"], [21.2, 41.8, 1, "41% N 2s, 32% Cl 3s"], [23.2, 42.3, 1, "42% Cl 3s, 39% N 2s"], [29.4, 26.6, 1, "58% Cl 3s, 26% N 2s"], [30.5, 33.2, 1, "47% Cl 3s, 37% N 2s"], [394.6, 601.6, 2, "100% N 1s", "DFT's"]], "BEB_cross_section_Å²": {"12 eV": 0.063, "15 eV": 0.398, "20 eV": 1.46, "30 eV": 3.05, "50 eV": 4.47, "70 eV": 4.83, "100 eV": 4.76, "200 eV": 3.83, "500 eV": 2.27, "1000 eV": 1.38}, "its_peak": {"eV": 78, "Å²": 4.85}, "BEB_rate_coefficient_for_Maxwellian_electrons_m³_per_s": {"kT = 2 eV": 6.1e-17, "kT = 3 eV": 6.3e-16, "kT = 5 eV": 5e-15, "kT = 10 eV": 3e-14}, "agreement": "Its first level, at 11.22 eV, is 1% above ωB97M-V's vertical ionisation energy without its spin–orbit shift. Its peak is 7% above that on Hartree–Fock's levels, and its rate at kT = 3 eV is 2% below theirs."}, "in_ωB97M-V": {"dipole_moment_D": 1.19, "mean_polarisability_Å³": 3.41}, "atoms_in_ωB97X-D3(BJ)_Å": "N 0.000 0.000 0.000; Cl -0.030 0.761 1.413", "notes_on_the_results": {"doubts": ["In the reference determinant of B2GP-PLYP-D3(BJ), NCl⁺ at the neutral's structure is a mixture of spins (⟨S²⟩ is 1.01, against 0.75 for a pure doublet), which makes B2GP-PLYP-D3(BJ) less sure."]}, "run_times": ["ωB97X-D3(BJ) relaxations of a neutral species, with its vibrations, and its single points in four functionals and with spin–orbit coupling, and its ions at that structure, its Hartree–Fock orbitals and its dipole in small fields, in PySCF (2 atoms): 59 s on 4 vCPUs (AMD EPYC).", "ωB97X-D3(BJ) single points of a neutral and its cation, with the neutral's Hartree–Fock orbitals and G0W0 levels, in PySCF (2 atoms): 13 s on 4 vCPUs (AMD EPYC)."]}